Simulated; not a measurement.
{"formula": "ZrI4", "space_group": "C2/c", "property": "relaxed structure and formation energy", "method": {"name": "r²SCAN+rVV10", "program": "our DFT code", "known_error": "On crystals of molecules or chains in our tests, it missed measured formation enthalpies by 0.07 eV per atom and volumes by 3% on average. Its competing phases and elements may have used any of our builds. Put on one zero, their energies agreed within 0.13 meV per atom in nine of ten, but about one magnetic run in fifty ended in another state."}, "notes": ["A learned potential took the relaxation's first steps, and DFT finished it. No distortion of lower symmetry was looked for, except any that an order of spins or orbitals brings, so the crystal may be unstable against one.", "The values with spin–orbit coupling rest on a further run, with no atom moved. All the others leave it out. In our tests on six compounds, our DFT code and VASP differed by 0.01 eV per atom on average in the coupling's effect on the formation energy.", "The hull is built from a list of measured and predicted phases of these elements, in the same method. Most of those were relaxed by a learned potential and then loosely by DFT, which in a few left the potential's cell as it was.", "In our tests the cohesive energies of 22 transition metals missed by 0.4 eV per atom on average, and a compound carries its elements' errors in proportion.", "A label such as I1 counts that element's sites, in the structure's order.", "The gap of a halide in r²SCAN+rVV10 is typically 25 to 35% too narrow, by our tests.", "With spin–orbit coupling a gap in r²SCAN+rVV10 is usually too narrow, so it needn't be nearer the real one than the gap without."], "caution": "Some of these results are doubtful; see the notes after them.", "structure": {"cell": {"a": 11.826, "b": 11.837, "c": 12.982, "beta": 116.33}, "sites": [["Zr", "8f", 0.078, 0.1398, 0.1247], ["I", "8f", 0.0537, 0.3681, 0.1159], ["I", "8f", 0.0639, 0.117, 0.6207], ["I", "8f", 0.1754, 0.1172, 0.3705], ["I", "8f", 0.1882, 0.3756, 0.8652]], "relaxed_in": "r²SCAN+rVV10", "before_relaxation": {"source": "a calculated one from the Materials Cloud three-dimensional crystals database, as copied in the data set Massive Atomic Diversity", "space_group": "C2/c", "cell": {"a": 11.805, "b": 11.81, "c": 12.85, "beta": 116.25}, "sites": [["Zr", "8f", 0.0769, 0.1383, 0.1247], ["I", "8f", 0.0516, 0.366, 0.1153], ["I", "8f", 0.0639, 0.116, 0.6209], ["I", "8f", 0.1737, 0.1147, 0.3708], ["I", "8f", 0.1894, 0.3769, 0.864]]}}, "values": {"formation_energy_eV_per_atom": -1.061, "energy_above_hull_meV_per_atom": 0, "cohesive_energy_eV_per_atom": 3.42, "band_gap_eV": 2.02, "gap_is_direct": true, "least_direct_gap_eV": 2.02, "density_g_per_cm3": 4.88, "volume_Å3_per_atom": 40.72, "magnetic_order": "none", "formation_energy_with_spin_orbit_eV_per_atom": -1.045, "band_gap_with_spin_orbit_eV": 1.76, "least_direct_gap_with_spin_orbit_eV": 1.76, "dimensions_of_bonding": 1, "is_polar": false, "nearest_neighbours_Å": {"Zr–I": 2.71}, "neighbours": {"Zr": "6 I at 2.71 to 3.04 Å [ZrI₆ octahedron, uneven bonds, angles 82 to 99°]", "I1": "1 Zr at 2.71 Å", "I2": "2 Zr at 2.88 and 3.04 Å (97° apart)", "I3": "2 Zr at 2.88 and 3.04 Å (96° apart)", "I4": "1 Zr at 2.72 Å"}, "lowest_mixture_of_other_formulas": [{"formula": "ZrI5", "space_group": "P-1", "share_of_atoms": 0.6, "formation_energy_eV_per_atom": -0.82, "structure_is_from": "Alexandria"}, {"formula": "ZrI3", "space_group": "Pmmn", "share_of_atoms": 0.4, "formation_energy_eV_per_atom": -1.113, "structure_is_from": "the Materials Project"}], "energy_above_that_mixture_meV_per_atom": -124}, "measured": ["Measured on ZrI4 (phase not stated): cohesive energy 3.13 eV per atom (heats of formation).", "Measured on ZrI4 (phase not stated): density 4.85 g/cm³ (cubic).", "Measured on ZrI4 (cubic, Pa-3): density 4.85 g/cm³ (298 K).", "Measured on ZrI4 (phase not stated): formation enthalpy -481.6 kJ/mol (298 K).", "Measured on ZrI4 (phase not stated): formation enthalpy -488.7 kJ/mol (298 K)."], "notes_on_the_results": {"notes": ["Through its 6 I, Zr shares edges with 2 Zr.", "The strongest bonds, judged by their lengths, form chains, and the shortest contact between those is I–I at 4.12 Å.", "The formation energy is relative to ω-Zr (lower in r²SCAN+rVV10 than its usual form) and solid I₂.", "Another structure of this formula, one from the Materials Project in space group P2/c, is level with the crystal, and has nearly the same volume.", "No moments survive from a start with parallel spins.", "The band gap is direct, at Γ.", "Its band edges weren't searched for again with spin–orbit coupling, so its gap with that may be too wide."]}, "run_times": {"relaxation_and_ground_state": ["Our DFT code, r²SCAN+rVV10 single point (20 atoms, 12 k-points, spin-polarised): 14 s on 16 vCPUs (AMD EPYC).", "Our DFT code, r²SCAN+rVV10 single point (20 atoms, 9 k-points): 18 s on 4 vCPUs (AMD EPYC).", "Our DFT code, r²SCAN+rVV10 relaxation, 2 runs (20 atoms): 18 s (12 k-points, 6 steps) and 19 s (75 k-points, 2 steps) on 16 vCPUs (AMD EPYC).", "Our DFT code, r²SCAN+rVV10 single point with band energies, 2 runs (20 atoms, 12 k-points): 10 s (bands at 5 k-points) and 27 s (bands at 42 k-points) on 16 vCPUs (AMD EPYC).", "Our DFT code, r²SCAN+rVV10+SOC single point with band energies (20 atoms, 9 k-points, bands at 11 k-points): 25 s on 16 vCPUs (AMD EPYC).", "Together these used 31 vCPU-minutes."]}}